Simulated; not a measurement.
{"material": "amorphous Ga₂₂Sb₆Te₇₂", "family": "selector and phase-change alloys", "design": {"base": "Te", "second": "Sb", "second_percent": 6, "third": "Ga", "third_percent": 22, "fourth": null, "fourth_percent": 0}, "nominal_atomic_percent": {"Ga": 22.0, "Sb": 6.0, "Te": 72.0}, "method": "One cell of this glass, which learned potentials quenched from the melt and DFT then relaxed. One cell's values scatter about the glass's. The melts were cooled under a load, which was chosen to bring six trial glasses near their measured densities. So fast a quench leaves more disorder than a real glass has, and the composition may really crystallise or unmix. VASP then calculated the cells in r²SCAN+rVV10 at one k-point, without spin. A cell counts as relaxed if no force is over 0.15 eV/Å. A learned potential proposes how the ions follow a strain or a field, and directions in which it slides are pinned. That can leave one cell's modulus a fifth too high. The moduli are Voigt's averages, an upper bound. Neighbours are counted within 0.4 Å of the sum of their covalent radii but not across four-membered rings, and their means are over the atoms. The mean bond length averages each kind of bond's median. The formation energy is from the elements' crystals and molecules, whose runs had their own cutoff and k-meshes, with no correction. The electrons' responses are plain r²SCAN's. The spectrum is of independent electrons on a finer mesh, with the empty bands raised by HSE06's shift. Tauc's line is fitted where α is 100,000 to 400,000 per cm. The index is at 1550 nm, from that spectrum alone. The index leaves out the defects' absorption, below the Tauc gap or under 0.25 eV in r²SCAN. A nearly gapless cell's index can be a fifth from the others'.", "check_against_measurements": {"summary": "Against measurements on chalcogenide films and glasses, this method's mean error, and its root-mean-square error in a change, were: density 3% low and 4% (32 cases, and 1 with no value); Young's modulus 14% low and 20% (32 cases); index 7% high and 11% (18 cases); dielectric constant κ 4% high and 24% (8 cases, and 2 with no value); Tauc gap 22% low and 29% (27 cases). Over amorphous materials of all sorts, they were 1% high and 2% for 50 bond lengths, and 1% high and 13% for 53 coordination numbers. Between like materials the Tauc gap did no better than predicting no change. There were too few cases to judge dielectric constant κ. No formation energy or thermal conductivity was compared.", "properties": {"density": {"bar": "met", "least_change_taken_as_resolved": "10%"}, "Young's modulus": {"bar": "missed, with an error in a change of 20%, against a bar of 13% and 44% for predicting no change", "least_change_taken_as_resolved": "22%"}, "refractive index": {"bar": "missed, with an error in a change of 11%, against a bar of 3.5% and 22% for predicting no change", "least_change_taken_as_resolved": "13%"}, "mean bond length": {"bar": "missed, with an error in a change of 2.7% among films, against a bar of 2% and 22% for predicting no change", "least_change_taken_as_resolved": "4%"}, "mean coordination number": {"bar": "missed, with an error in a change of 13% (15% among films), against a bar of 10% and 69% for predicting no change", "least_change_taken_as_resolved": "17%"}}, "failed": {"Tauc gap, between like materials": "an error in a change of 29%, against a bar of 9% and 24% for predicting no change"}}, "atoms_in_the_cell": {"Ga": 22, "Sb": 6, "Te": 72}, "density_g_per_cm3": 5.518, "youngs_modulus_gpa": 25.56, "mean_coordination": 2.76, "mean_bond_length_angstrom": 2.725, "formation_energy_ev_per_atom": -0.133, "refractive_index": 4.274, "tauc_gap_ev": 0.811, "bulk_modulus_gpa": 18.607, "shear_modulus_gpa": 10.054, "hse06_gap_between_levels_at_gamma_ev": 0.66, "failures": ["It gave no response to a field. The electrons didn't reach self-consistency."], "structure_from_the_learned_potential": {"cubic_cell_side_angstrom": 15.002, "positions_angstrom": {"Ga": [[14.047, 8.696, 5.79], [6.782, 3.491, 10.526], [12.579, 12.721, 9.413], [8.223, 2.129, 5.201], [5.611, 13.973, 6.393], [2.468, 14.039, 2.645], [0.05, 11.851, 3.423], [11.857, 3.556, 4.996], [3.814, 1.863, 8.698], [12.123, 7.028, 13.004], [5.829, 6.143, 12.867], [0.06, 0.772, 7.999], [13.763, 0.533, 11.851], [1.47, 4.047, 0.677], [11.341, 10.399, 4.603], [0.476, 5.233, 4.799], [8.941, 6.053, 0.026], [6.302, 11.596, 9.57], [3.714, 5.68, 9.565], [8.621, 13.281, 3.753], [9.761, 4.672, 11.11], [13.817, 9.137, 9.824]], "Sb": [[13.069, 11.786, 13.667], [0.312, 13.532, 14.414], [12.257, 7.146, 2.677], [5.221, 6.926, 1.404], [6.774, 10.096, 5.411], [2.544, 7.97, 13.0]], "Te": [[1.432, 2.435, 9.674], [3.379, 5.288, 12.169], [2.729, 4.97, 6.126], [8.658, 12.055, 12.141], [12.545, 1.688, 8.071], [14.598, 4.438, 13.902], [3.051, 2.045, 0.195], [9.604, 4.099, 6.165], [6.627, 4.687, 14.894], [2.184, 11.052, 14.806], [14.168, 1.235, 14.289], [13.609, 11.397, 5.565], [4.554, 11.649, 11.591], [13.36, 6.593, 10.708], [10.897, 1.294, 14.662], [14.291, 10.261, 1.443], [8.113, 9.694, 9.423], [14.039, 7.08, 14.772], [12.411, 4.247, 2.454], [8.778, 12.697, 1.151], [14.913, 10.33, 11.906], [8.207, 1.331, 14.097], [5.256, 8.562, 13.649], [1.268, 5.135, 8.606], [1.028, 14.29, 11.314], [5.343, 3.976, 8.351], [6.357, 12.849, 13.398], [7.668, 8.107, 7.207], [11.498, 10.272, 1.972], [11.497, 7.887, 5.487], [6.018, 13.484, 3.912], [13.567, 4.773, 6.496], [7.473, 6.06, 10.859], [6.148, 10.635, 1.713], [11.936, 13.659, 11.78], [4.301, 8.304, 5.046], [11.159, 5.824, 9.2], [8.731, 8.61, 14.472], [0.194, 13.225, 8.884], [12.883, 2.653, 10.702], [10.761, 4.802, 13.548], [2.432, 12.132, 4.419], [11.7, 10.338, 8.973], [9.415, 11.778, 5.743], [7.044, 0.769, 1.604], [0.311, 7.634, 3.733], [11.351, 13.718, 0.826], [9.042, 2.271, 10.479], [11.027, 14.34, 8.074], [4.61, 8.007, 8.947], [2.689, 9.365, 10.421], [3.355, 1.5, 2.883], [3.703, 0.93, 6.247], [7.205, 0.825, 7.285], [5.126, 2.272, 12.185], [12.315, 0.954, 4.805], [9.615, 5.827, 2.543], [4.84, 0.218, 10.406], [3.722, 9.385, 2.516], [0.948, 0.883, 5.613], [4.735, 11.789, 7.515], [2.495, 6.455, 0.862], [6.804, 3.148, 3.199], [10.525, 8.933, 12.398], [5.139, 5.671, 4.159], [0.181, 3.36, 2.931], [7.854, 8.842, 2.994], [8.141, 13.483, 9.829], [0.527, 8.483, 7.907], [9.778, 0.709, 3.536], [3.875, 13.066, 0.595], [14.817, 14.187, 2.19]]}}, "structure_relaxed_by_dft": {"cubic_cell_side_angstrom": 15.105, "positions_angstrom": {"Ga": [[14.197, 8.696, 5.951], [6.768, 3.508, 10.795], [12.741, 12.697, 9.479], [8.272, 2.1, 5.167], [5.645, 13.908, 6.218], [2.195, 14.511, 2.433], [0.142, 11.931, 3.445], [11.885, 3.597, 5.031], [3.973, 1.661, 8.957], [12.177, 7.087, 13.086], [5.875, 6.257, 13.069], [0.115, 0.714, 8.163], [13.803, 0.436, 11.962], [1.414, 4.28, 0.694], [11.592, 10.546, 4.608], [0.442, 5.132, 4.958], [9.018, 6.276, 0.054], [6.413, 11.531, 9.336], [3.738, 5.637, 9.742], [8.671, 13.43, 3.563], [9.791, 4.653, 11.318], [13.92, 9.107, 9.956]], "Sb": [[12.922, 11.744, 13.643], [0.039, 13.441, 14.659], [12.467, 7.281, 2.76], [5.342, 7.151, 1.552], [6.8, 9.751, 5.392], [2.587, 8.007, 13.301]], "Te": [[1.537, 2.256, 9.887], [3.417, 5.362, 12.379], [2.727, 4.899, 6.246], [8.521, 11.958, 12.048], [12.661, 1.544, 8.09], [14.713, 4.553, 13.944], [3.365, 2.534, 0.443], [9.613, 4.066, 6.194], [6.673, 4.943, 0.107], [2.675, 11.369, 15.079], [14.358, 1.092, 14.399], [13.901, 11.399, 5.657], [4.437, 11.862, 11.232], [13.42, 6.547, 10.798], [10.935, 1.351, 14.688], [14.592, 10.315, 1.463], [8.078, 9.523, 9.498], [14.137, 7.153, 14.839], [12.546, 4.404, 2.524], [8.783, 12.815, 0.969], [14.981, 10.46, 11.956], [8.248, 1.619, 14.128], [5.345, 8.696, 13.785], [1.346, 4.951, 8.733], [1.023, 14.359, 11.504], [5.373, 3.887, 8.573], [6.175, 12.534, 13.342], [7.703, 7.86, 7.316], [11.831, 10.521, 1.976], [11.625, 8.023, 5.57], [5.981, 13.691, 3.636], [13.621, 4.682, 6.622], [7.517, 6.069, 11.067], [6.25, 10.904, 2.073], [11.925, 13.674, 11.791], [4.257, 8.372, 5.071], [11.186, 5.752, 9.366], [8.866, 8.819, 14.524], [0.283, 13.269, 9.056], [12.935, 2.532, 10.74], [10.812, 4.895, 13.751], [2.603, 12.555, 4.166], [11.858, 10.318, 8.963], [9.525, 11.887, 5.52], [7.01, 1.057, 1.535], [0.278, 7.541, 3.882], [11.328, 13.802, 0.588], [9.021, 2.245, 10.682], [11.374, 14.175, 7.835], [4.645, 7.978, 9.116], [2.806, 9.46, 10.531], [3.017, 1.875, 3.103], [3.819, 0.823, 6.43], [7.323, 0.568, 7.173], [5.118, 2.334, 12.495], [12.299, 1.014, 4.707], [9.599, 6.108, 2.647], [5.282, 0.227, 10.715], [3.721, 9.949, 2.382], [1.061, 0.77, 5.776], [4.899, 11.599, 7.21], [2.498, 6.698, 0.966], [6.716, 3.19, 3.333], [10.572, 8.95, 12.341], [5.027, 5.807, 4.185], [0.167, 3.337, 2.934], [7.994, 8.563, 2.818], [8.199, 13.415, 9.698], [0.555, 8.384, 8.077], [9.782, 0.803, 3.37], [3.45, 14.049, 0.144], [14.601, 14.247, 2.305]]}}, "run_times": ["melt and quench on a learned NEP in LAMMPS, and an anneal on PET-MAD-S 1.6, 6 runs (100 atoms): 930 to 1,132 s each on 4 vCPUs (AMD EPYC).", "r²SCAN+rVV10 relaxation in VASP, 6 runs (100 atoms): 748 to 1,669 s each on 16 vCPUs (AMD EPYC).", "r²SCAN response to a field in VASP, with no result, 3 runs: 169 to 18,190 s each on 16 vCPUs (AMD EPYC, Intel Xeon).", "r²SCAN+rVV10 elastic constants in VASP, 6 runs (100 atoms): 944 to 1,706 s each on 16 vCPUs (AMD EPYC).", "HSE06 levels in VASP, 4 runs (100 atoms): 179 to 306 s each on 16 vCPUs (AMD EPYC, Intel Xeon).", "r²SCAN optical spectrum in VASP, 4 runs (100 atoms): 540 to 1,161 s each on 16 vCPUs (AMD EPYC).", "r²SCAN response to a field in VASP (100 atoms): 2,999 s on 16 vCPUs (AMD EPYC).", "r²SCAN+rVV10 force constants in VASP (100 atoms): 864 s on 16 vCPUs (AMD EPYC)."]}